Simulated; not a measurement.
{"formula": "HgZn3Te4", "space_group": "Pmn2_1", "property": "point defect", "of": {"defect": "Hg vacancy"}, "method": {"name": "r²SCAN+rVV10 supercell at one k-point, searched from several starting structures in PBEsol, corrected for its size, and set against HSE06's band edges", "program": "VASP 6.6.1, with our DFT code for the band edges and the permittivity, and pydefect 0.10.1 for the correction", "known_error": "This sort of defect wasn't checked systematically, but donors' levels deeper than 0.1 eV were 0.4 eV from measured ones on average, and anion vacancies' 0.6 eV; formation energies were 0.5 eV off for Schottky and Frenkel pairs, nearly all in halides, and a like calculation of neutral oxygen vacancies was 0.8 eV off."}, "notes": ["Charges from +4 to −2 were calculated, in a supercell of 48 atoms whose images lie 10.4 Å apart. There, at one mean-value k-point, away from Γ, VASP relaxed 28 defect structures with PBEsol, and then, with r²SCAN+rVV10, the best at each charge that the defect held. A relaxation stops, often at its first step in the second functional, once it is predicted to gain under 4 meV more in the first or 8 meV in the second, and that gain is counted. One that runs out of steps may have up to 50 meV left. The size correction (after Kumagai and Oba) uses a static permittivity of 11.6 to 12.3 by axis.", "At a charge of 0 or above, the vacancy's holes can bond the anions around it in many ways. So further starting structures brought those anions together, or moved one towards the empty site. The most promising new structures, if any, were also relaxed in r²SCAN+rVV10, and count where it finds them clearly lower. A still lower one isn't ruled out.", "The remaining notes are on the crystal's structure and ground state.", "Without spin–orbit coupling, a narrow gap in r²SCAN+rVV10 of a compound of Sb, Te, Hg or Tl can be too wide as well as too narrow.", "With spin–orbit coupling a gap in r²SCAN+rVV10 is usually too narrow, so it needn't be nearer the real one than the gap without."], "caution": "Some of these results are doubtful; see the notes after them.", "structure": {"cell": {"a": 8.719, "b": 7.549, "c": 7.193}, "sites": [["Hg", "2a", 0, 0.1658, 0], ["Zn", "2a", 0, 0.8273, 0.4953], ["Zn", "4b", 0.2496, 0.335, 0.4935], ["Te", "2a", 0, 0.1617, 0.3906], ["Te", "2a", 0, 0.8155, 0.8617], ["Te", "4b", 0.2388, 0.6594, 0.3604]], "relaxed_in": "r²SCAN+rVV10", "starting_structure": "a calculated one from the Alexandria database"}, "values": {"host_band_gap_eV": 1.64, "stable_charges": [0, -1, -2], "further_charges_may_be_stable": true, "transition_levels": [{"charges": "0/-1", "above_valence_band_eV": 0.12, "below_conduction_band_eV": 1.52}, {"charges": "-1/-2", "above_valence_band_eV": 0.21, "below_conduction_band_eV": 1.43}], "formation_energy_with_fermi_level_at_valence_band_top_eV": {"+3": 2.61, "+2": 2.31, "0": 1.85, "-1": 1.97, "-2": 2.18}, "formation_energy_with_fermi_level_in_mid_gap_eV": 0.54, "growth_for_these_energies": {"favours_the_defect": "most", "chemical_potentials_from_elements_at_0_K_eV": {"Hg": -0.32}, "in_equilibrium_with": ["the phases into which the crystal would decompose, in its place", "elemental Te", "solid HgTe from the Materials Project"]}, "opposite_growth": {"chemical_potentials_from_elements_at_0_K_eV": {"Hg": 0.0}, "in_equilibrium_with": ["the phases into which the crystal would decompose, in its place", "elemental Hg"], "adds_to_formation_energy_eV": 0.32}, "unpaired_electrons": {"0": 0, "-1": 1, "-2": 0}}, "ground_state": {"method": "r²SCAN+rVV10", "program": "our DFT code", "energy_above_hull_meV_per_atom": 9, "magnetic_order": "none"}, "notes_on_the_results": {"notes": ["Aligned by the mean electrostatic potential, HSE06's valence-band top lies 0.24 eV below r²SCAN+rVV10's, and its conduction-band bottom 0.23 eV above r²SCAN+rVV10's, whose gap is 1.18 eV with the supercell's settings. These values leave out spin–orbit coupling, which narrows the ground state's gap by 0.25 eV. Unless it is said below, a deep level stays put while those edges move, so its depth changes by that edge's shift.", "No positive state was found to be stable in the gap (though the crossing (+2/0) lies only 0.23 eV inside the valence band). At a charge of −1 the hole has a wide orbital made of the band's own states, so that hole's energy is counted from the valence-band top, and moves with it from r²SCAN to HSE06.", "At a charge of −2, its 4 nearest Te (at first 2.82 Å away) move about 0.25 Å inwards. At a charge of −1, with one unpaired electron, its 4 nearest Te (at first 2.82 Å away) move about 0.25 Å inwards. At a charge of 0, its 4 nearest Te (at first 2.82 Å away) move by 0.2 to 0.7 Å inwards, and two Te have formed a bond of 2.88 Å.", "At a charge of +2 it or the atoms near it can rearrange, but the best such structure that was found misses being stable by 0.46 eV where it comes nearest: one Te atom nearby moves 3.2 Å, into the empty site, and then has 3 Te at 2.90 to 2.98 Å.", "These energies put the crystal 9 meV per atom above its competing phases of other formulas, which is within the functional's error, so it is taken as level with them, which narrows the chemical potentials' range or fixes them.", "The following capture's numbers are only for information, and aren't settled, since a carrier has a wide orbital, which so small a cell confines. At a charge of −1 the defect can capture an electron from the conduction-band bottom, which frees 1.43 eV. The atoms then move, by 1.3 amu^½ Å in mass-weighted distance, and give 0.07 eV to phonons, so the emission peaks at 1.36 eV. Of that relaxation, 0.05 eV is the correction for the cell's size, mostly for the ions' polarisation beyond it. The motion and its forces are only those within the cell. They relax too little within the cell for the phonons' energy to be told from noise, but by a classical estimate the band is 0.15 eV wide at half its height at 300 K. As it came, that energy is 18 meV, for a Huang–Rhys factor of 4.2, which is only for information. The two states' parabolas cross 6.2 eV up, which is the classical barrier to capture without light. Any error in HSE06's gap passes into these energies.", "With the Fermi level at the valence-band top, Zn on Hg's site and a distant vacancy of Zn together cost 0.6 eV less, so there this vacancy may turn into such a pair.", "With the Fermi level at the valence-band top, the formation energy is 3.34 eV at a charge of +4 and 3.10 eV at +1. By these runs those charges are never stable, and in a larger cell the defect may not keep them.", "With the Fermi level less than 0.55 eV below the conduction-band bottom its energy is below zero, so it would form until it had pushed the Fermi level back.", "The charge −1 is stable by only 0.05 eV, which is within this method's error, so it may not be stable at all. Only the nearest neighbours are listed, so longer bonds may be left out."]}, "run_times": {"this_property": ["Our DFT code, r²SCAN single point, 2 runs (16 atoms): 12 s (24 k-points) and 52 s (96 k-points) on 4 vCPUs.", "Our DFT code, r²SCAN single point with band energies (16 atoms, 24 k-points, bands at 54 k-points): 18 s on 16 vCPUs (AMD EPYC).", "Our DFT code, r²SCAN single point with band energies, 2 runs (16 atoms): 21 s (54 k-points, bands at 4 k-points) and 34 s (24 k-points, bands at 9 k-points) on 4 vCPUs.", "Our DFT code, HSE06 single point with band energies (16 atoms, 36 k-points, bands at 2 k-points): 2.8 min on 32 vCPUs (AMD EPYC).", "Our DFT code, r²SCAN DFPT Γ-point phonons, permittivity and Born charges with their ground state (16 atoms, 48 k-points, 180-point k-mesh for the density and further k-points of its own for the field's response): 13 min on 16 vCPUs (Intel Xeon).", "pydefect, finite-size charge corrections, 26 runs: 2 to 3 s each on 4 vCPUs (AMD EPYC), summing to 65 s.", "Its runs, timed or not, include those on the perfect crystal, and any on an element, but not those behind its hull of competing phases."]}}